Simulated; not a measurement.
{"material": "amorphous Ge₄₉Te₅₁", "family": "selector and phase-change alloys", "design": {"base": "Te", "second": "Ge", "second_percent": 49, "third": null, "third_percent": 0, "fourth": null, "fourth_percent": 0}, "nominal_atomic_percent": {"Ge": 49.0, "Te": 51.0}, "method": "One cell of this glass, which learned potentials quenched from the melt and DFT then relaxed. One cell's values scatter about the glass's. The melts were cooled under a load, which was chosen to bring six trial glasses near their measured densities. So fast a quench leaves more disorder than a real glass has, and the composition may really crystallise or unmix. VASP then calculated the cells in r²SCAN+rVV10 at one k-point, without spin. A cell counts as relaxed if no force is over 0.15 eV/Å. A learned potential proposes how the ions follow a strain or a field, and directions in which it slides are pinned. That can leave one cell's modulus a fifth too high. The moduli are Voigt's averages, an upper bound. Neighbours are counted within 0.4 Å of the sum of their covalent radii but not across four-membered rings, and their means are over the atoms. The mean bond length averages each kind of bond's median. The formation energy is from the elements' crystals and molecules, whose runs had their own cutoff and k-meshes, with no correction. The electrons' responses are plain r²SCAN's. The spectrum is of independent electrons on a finer mesh, with the empty bands raised by HSE06's shift. Tauc's line is fitted where α is 100,000 to 400,000 per cm. The index is at 1550 nm, from that spectrum alone. The index leaves out the defects' absorption, below the Tauc gap or under 0.25 eV in r²SCAN. A nearly gapless cell's index can be a fifth from the others'.", "check_against_measurements": {"summary": "Against measurements on chalcogenide films and glasses, this method's mean error, and its root-mean-square error in a change, were: density 3% low and 4% (32 cases, and 1 with no value); Young's modulus 14% low and 20% (32 cases); index 7% high and 11% (18 cases); dielectric constant κ 4% high and 24% (8 cases, and 2 with no value); Tauc gap 22% low and 29% (27 cases). Over amorphous materials of all sorts, they were 1% high and 2% for 50 bond lengths, and 1% high and 13% for 53 coordination numbers. Between like materials the Tauc gap did no better than predicting no change. There were too few cases to judge dielectric constant κ. No formation energy or thermal conductivity was compared.", "properties": {"density": {"bar": "met", "least_change_taken_as_resolved": "10%"}, "Young's modulus": {"bar": "missed, with an error in a change of 20%, against a bar of 13% and 44% for predicting no change", "least_change_taken_as_resolved": "22%"}, "refractive index": {"bar": "missed, with an error in a change of 11%, against a bar of 3.5% and 22% for predicting no change", "least_change_taken_as_resolved": "13%"}, "mean bond length": {"bar": "missed, with an error in a change of 2.7% among films, against a bar of 2% and 22% for predicting no change", "least_change_taken_as_resolved": "4%"}, "mean coordination number": {"bar": "missed, with an error in a change of 13% (15% among films), against a bar of 10% and 69% for predicting no change", "least_change_taken_as_resolved": "17%"}}, "failed": {"Tauc gap, between like materials": "an error in a change of 29%, against a bar of 9% and 24% for predicting no change"}}, "atoms_in_the_cell": {"Ge": 49, "Te": 51}, "density_g_per_cm3": 5.602, "youngs_modulus_gpa": 34.253, "mean_coordination": 2.98, "mean_bond_length_angstrom": 2.682, "formation_energy_ev_per_atom": 0.063, "refractive_index": 4.669, "bulk_modulus_gpa": 24.764, "shear_modulus_gpa": 13.491, "hse06_gap_between_levels_at_gamma_ev": 0.444, "failures": ["It gave no response to a field. Its gap in r²SCAN is under 0.25 eV, which is too narrow for a finite field."], "structure_from_the_learned_potential": {"cubic_cell_side_angstrom": 14.355, "positions_angstrom": {"Ge": [[7.527, 6.413, 1.089], [2.085, 9.926, 10.821], [8.557, 0.502, 8.768], [11.402, 13.431, 13.26], [3.371, 3.017, 2.949], [1.096, 3.03, 3.967], [11.836, 14.173, 3.084], [1.975, 11.115, 5.59], [6.301, 1.388, 11.996], [12.295, 10.1, 12.446], [0.289, 10.055, 9.008], [8.462, 3.612, 6.091], [3.565, 5.671, 12.004], [5.818, 6.695, 11.352], [7.908, 13.644, 5.297], [0.988, 1.08, 5.431], [9.562, 2.787, 9.047], [13.363, 7.961, 13.303], [0.539, 5.316, 1.027], [12.343, 10.217, 3.992], [6.633, 8.858, 12.457], [11.064, 8.763, 10.451], [2.137, 7.717, 12.071], [4.976, 6.386, 9.036], [4.819, 11.744, 3.105], [2.036, 4.192, 13.554], [5.274, 2.12, 4.342], [4.708, 7.962, 5.588], [1.668, 14.205, 1.909], [7.509, 4.985, 11.861], [6.192, 10.174, 1.646], [7.997, 7.591, 8.964], [11.479, 3.985, 3.393], [8.345, 2.567, 1.774], [0.692, 13.678, 11.953], [7.806, 11.163, 8.255], [5.238, 13.677, 14.257], [13.154, 3.871, 10.395], [3.34, 5.851, 5.131], [8.683, 13.048, 1.365], [12.685, 8.954, 6.149], [3.208, 13.773, 12.367], [9.965, 5.433, 12.025], [6.89, 9.197, 5.154], [5.186, 13.107, 9.251], [0.936, 5.214, 5.116], [12.248, 6.577, 5.757], [13.729, 13.884, 9.895], [13.529, 1.817, 8.929]], "Te": [[6.483, 4.147, 14.106], [13.834, 5.199, 7.285], [11.827, 1.771, 6.969], [6.585, 0.942, 7.047], [11.425, 12.871, 10.648], [3.605, 5.605, 2.551], [9.668, 12.945, 7.372], [11.937, 10.25, 8.323], [0.147, 11.699, 3.638], [5.164, 8.134, 0.363], [10.323, 6.267, 9.395], [3.279, 9.433, 3.839], [6.815, 5.788, 7.206], [0.895, 8.784, 6.706], [2.955, 4.844, 9.583], [4.071, 1.025, 10.424], [10.91, 2.643, 11.373], [13.105, 13.985, 5.532], [4.253, 11.471, 11.393], [2.972, 14.05, 4.441], [10.086, 4.573, 1.148], [7.453, 13.551, 10.784], [1.334, 8.065, 0.228], [7.027, 4.121, 3.746], [13.758, 6.674, 3.56], [7.14, 11.606, 13.995], [9.845, 5.883, 5.076], [12.635, 5.52, 13.901], [4.391, 8.802, 8.074], [11.765, 8.596, 2.058], [1.009, 12.542, 8.326], [11.262, 11.191, 0.304], [10.429, 11.972, 4.027], [3.134, 12.162, 0.844], [8.928, 9.114, 6.854], [1.556, 1.835, 7.834], [14.206, 7.204, 10.852], [13.738, 2.745, 2.074], [9.387, 0.636, 13.987], [6.402, 14.293, 2.347], [9.955, 1.633, 3.936], [4.133, 3.663, 6.279], [6.991, 3.183, 10.022], [8.211, 9.058, 2.904], [8.917, 7.787, 13.48], [6.013, 11.646, 5.722], [0.937, 2.778, 11.64], [13.6, 0.342, 13.851], [3.175, 1.998, 0.49], [8.813, 10.167, 10.641], [0.519, 11.104, 12.67]]}}, "structure_relaxed_by_dft": {"cubic_cell_side_angstrom": 14.397, "positions_angstrom": {"Ge": [[7.357, 6.456, 1.146], [2.03, 9.88, 10.992], [8.63, 0.524, 8.767], [11.29, 13.443, 13.287], [3.379, 3.023, 2.965], [1.079, 3.025, 3.965], [11.995, 14.098, 3.133], [2.035, 11.103, 5.638], [6.21, 1.39, 11.955], [12.368, 9.928, 12.603], [0.517, 10.171, 8.958], [8.732, 3.085, 5.774], [3.733, 5.629, 12.093], [5.973, 6.74, 11.394], [8.082, 13.628, 5.196], [0.982, 1.09, 5.478], [9.571, 2.875, 9.136], [13.497, 7.834, 13.373], [0.606, 5.372, 1.19], [12.42, 10.21, 3.944], [6.699, 8.912, 12.451], [11.084, 9.015, 10.495], [2.221, 7.644, 12.16], [5.114, 6.521, 9.082], [4.723, 11.736, 3.113], [2.028, 4.221, 13.661], [5.229, 2.045, 4.381], [4.888, 7.898, 5.716], [1.637, 14.368, 1.924], [7.615, 4.973, 11.921], [6.088, 10.225, 1.587], [8.073, 7.644, 8.944], [11.416, 3.997, 3.318], [8.065, 2.706, 1.565], [0.635, 13.801, 12.046], [7.814, 11.198, 8.212], [5.086, 13.875, 0.04], [13.17, 3.859, 10.454], [3.428, 5.833, 5.155], [8.572, 13.075, 1.304], [12.715, 8.959, 6.174], [3.193, 13.763, 12.403], [10.086, 5.425, 12.313], [7.012, 9.197, 5.105], [5.0, 13.217, 9.177], [1.001, 5.185, 5.167], [12.332, 6.539, 5.838], [13.77, 13.932, 9.917], [13.451, 1.799, 8.95]], "Te": [[6.356, 4.127, 14.094], [13.946, 5.097, 7.326], [11.783, 1.791, 6.911], [6.758, 1.013, 6.904], [11.39, 13.052, 10.634], [3.749, 5.606, 2.548], [9.744, 12.961, 7.417], [12.255, 10.376, 8.458], [0.191, 11.714, 3.701], [5.056, 8.233, 0.18], [10.506, 6.488, 9.655], [3.354, 9.384, 3.905], [6.892, 5.814, 7.248], [0.94, 8.773, 6.721], [3.08, 4.976, 9.587], [3.929, 1.034, 10.396], [10.886, 2.736, 11.491], [13.137, 14.003, 5.64], [4.171, 11.483, 11.296], [2.993, 14.07, 4.484], [9.84, 4.659, 1.15], [7.328, 13.609, 10.698], [1.395, 8.145, 0.245], [7.018, 4.034, 3.823], [13.963, 6.817, 3.69], [6.925, 11.74, 13.963], [9.968, 5.815, 5.148], [12.748, 5.496, 14.118], [4.473, 8.95, 8.131], [11.946, 8.598, 1.957], [1.195, 12.653, 8.335], [10.94, 11.105, 0.148], [10.444, 11.951, 3.871], [3.015, 12.246, 0.843], [9.052, 9.175, 6.84], [1.442, 1.984, 7.881], [14.353, 7.161, 10.901], [13.787, 2.836, 2.01], [9.276, 0.67, 14.035], [6.391, 14.256, 2.531], [10.028, 1.597, 3.674], [4.14, 3.627, 6.308], [6.964, 3.219, 10.03], [8.171, 9.048, 2.756], [8.876, 7.843, 13.667], [6.13, 11.639, 5.623], [0.881, 2.762, 11.768], [13.55, 0.176, 14.058], [3.228, 2.017, 0.505], [8.833, 10.324, 10.655], [0.429, 11.174, 12.746]]}}, "run_times": ["melt and quench on a learned NEP in LAMMPS, and an anneal on PET-MAD-S 1.6, 6 runs (100 atoms): 895 to 1,823 s each on 4 vCPUs (AMD EPYC).", "r²SCAN+rVV10 relaxation in VASP, 5 runs (100 atoms): 539 to 1,268 s each on 16 vCPUs (AMD EPYC, Intel Xeon).", "r²SCAN response to a field in VASP, 2 runs (100 atoms): 1,639 to 1,883 s each on 16 vCPUs (Intel Xeon).", "r²SCAN+rVV10 force constants in VASP, 2 runs (100 atoms): 369 to 578 s each on 16 vCPUs (AMD EPYC, Intel Xeon).", "r²SCAN+rVV10 elastic constants in VASP, 5 runs (100 atoms): 666 to 1,557 s each on 16 vCPUs (AMD EPYC, Intel Xeon).", "HSE06 levels in VASP, 4 runs (100 atoms): 142 to 271 s each on 16 vCPUs (AMD EPYC, Intel Xeon).", "r²SCAN optical spectrum in VASP, 4 runs (100 atoms): 361 to 577 s each on 16 vCPUs (AMD EPYC, Intel Xeon).", "r²SCAN response to a field in VASP, with no result, 2 runs: 49 to 136 s each on 16 vCPUs (AMD EPYC, Intel Xeon)."]}